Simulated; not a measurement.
{"material": "amorphous Be₀.₆Nd₀.₄O₁.₂ on InP", "family": "amorphous insulators on silicon, germanium and other cubic channels", "design": {"channel": "InP", "host": "Be", "guest": "Nd", "share": 0.4, "nitrogen": 0}, "what": "one cell of amorphous Be₀.₆Nd₀.₄O₁.₂", "formula": "Be33Nd22O66", "method": "Quenched from the melt with the learned potential PET-MAD, which also gave the vibrations, and relaxed with its cell in r²SCAN (our DFT code). The gap with vibrations is from one snapshot, so its difference from the gap at rest is noisy. A gap is at Γ. It passes over one filled level for every 20 anions, and up to as many empty ones that are spread over fewer than ten atoms. The optical permittivity is from r²SCAN in VASP.", "check_against_measurements": {"summary": "This method failed its check, against internal photoemission from one group on 12 channels and photoemission from seven groups on silicon. Between channels, a change in the insulator's conduction edge over the channel's valence edge was 0.68 eV off (root mean square), where 0.5 was allowed and predicting no change gives 0.70. A change of insulator was 0.69 eV off for electrons, against 0.64, and 0.87 for holes, against 0.92. Without silica, both were about twice as far off as predicting no change. Against internal photoemission, the conduction edges of insulators other than silica lay 0.5 eV too low on silicon, on average, and 0.5 eV too high on germanium. Barriers for holes were 0.7 eV too high on average, and Al₂O₃'s and HfO₂'s on silicon 0.9 to 2.3 eV too high. Nine of the alloy channels weren't compared, SiGe among them. The channel's gap, which the barrier for electrons subtracts, is unchecked, as are the density, the permittivity and the bonds.", "properties": {}}, "known_limit": "Where our DFT code holds a lanthanide's 4f shell in the core, it uses pslibrary's PAW files with an added f projector. That projector was set by agreement with VASP, so a repeat in VASP isn't wholly independent.", "caveats": ["The learned potential treated Nd as La. DFT has Nd with its 4f shell in the core, so the edges leave out any 4f levels.", "By our own rule, a cell is partly crystallised if its cations' strongest Bragg peak is over half a perfect crystal's. Glassy ones have 0.15 to 0.4 of it, and some lie between.", "The hybrid's gaps of these glasses can miss those of real films by about 2 eV either way. Silica's is 9.9 eV against a measured 8.9 (Afanas'ev and Stesmans, 2000)."], "quench_ps": 15.0, "partly_crystallised": false, "density_g_cm3": 5.21, "optical_permittivity_zz": 3.539, "gap_ev": {"r2scan": 4.135, "hse06": 5.18, "dielectric_dependent_pbe0": 6.22, "dielectric_dependent_pbe0_with_vibrations": 6.004}, "cations": {"Be": {"anions_around": 3.515, "median_bond_angstrom": 1.601}, "Nd": {"anions_around": 7.364, "median_bond_angstrom": 2.447}}, "largest_force_left_ev_angstrom": 0.04, "structure_from_learned_potential": {"lattice_angstrom": [[11.431, 0.0, 0.0], [0.0, 11.431, 0.0], [0.0, 0.0, 11.431]], "sites_fractional": [["O", 0.8411, 0.0014, 0.7954], ["Nd", 0.2894, 0.0933, 0.2808], ["O", 0.4308, 0.1422, 0.1429], ["O", 0.1309, 0.3032, 0.9215], ["Be", 0.2466, 0.4637, 0.6228], ["O", 0.1024, 0.1382, 0.1877], ["Be", 0.2188, 0.6894, 0.6731], ["O", 0.7528, 0.703, 0.091], ["Be", 0.6656, 0.7983, 0.1417], ["O", 0.7265, 0.8553, 0.2533], ["O", 0.5218, 0.4196, 0.3616], ["O", 0.8286, 0.3183, 0.5568], ["Be", 0.2688, 0.6778, 0.4897], ["O", 0.7112, 0.1941, 0.7351], ["Be", 0.0377, 0.4867, 0.2034], ["O", 0.6461, 0.1846, 0.4322], ["Be", 0.9142, 0.1111, 0.8244], ["Be", 0.018, 0.1438, 0.6239], ["Be", 0.7626, 0.8421, 0.3822], ["Be", 0.4033, 0.9759, 0.5174], ["Nd", 0.2924, 0.8906, 0.7907], ["Nd", 0.3143, 0.2133, 0.6939], ["Nd", 0.457, 0.6972, 0.9768], ["Be", 0.1427, 0.2724, 0.2114], ["O", 0.9199, 0.5558, 0.2183], ["Be", 0.0709, 0.9978, 0.2198], ["Nd", 0.8684, 0.8875, 0.9931], ["O", 0.9814, 0.0211, 0.5715], ["Be", 0.7014, 0.9715, 0.1926], ["O", 0.2047, 0.2692, 0.3396], ["O", 0.2383, 0.72, 0.0761], ["Be", 0.1462, 0.2884, 0.4741], ["O", 0.0505, 0.3605, 0.1458], ["O", 0.3218, 0.0139, 0.6166], ["Nd", 0.5131, 0.7012, 0.6079], ["O", 0.0233, 0.352, 0.4499], ["Be", 0.229, 0.5821, 0.1084], ["Be", 0.8935, 0.2918, 0.4251], ["O", 0.5877, 0.5288, 0.6701], ["O", 0.0397, 0.4851, 0.8051], ["O", 0.9463, 0.2032, 0.7284], ["O", 0.4884, 0.8153, 0.8015], ["Nd", 0.8833, 0.844, 0.6475], ["Be", 0.8813, 0.6291, 0.0925], ["O", 0.8707, 0.7626, 0.4228], ["O", 0.2572, 0.2964, 0.1197], ["O", 0.7613, 0.5483, 0.4031], ["O", 0.061, 0.9835, 0.3594], ["O", 0.5118, 0.2044, 0.6166], ["O", 0.6237, 0.5703, 0.954], ["O", 0.5343, 0.9935, 0.522], ["Be", 0.1514, 0.4198, 0.8506], ["Nd", 0.6279, 0.2931, 0.2246], ["O", 0.7398, 0.28, 0.0376], ["O", 0.1352, 0.1878, 0.5762], ["O", 0.9793, 0.7243, 0.0726], ["O", 0.6043, 0.0143, 0.7812], ["Nd", 0.6381, 0.3789, 0.533], ["O", 0.1955, 0.9297, 0.1747], ["Nd", 0.5919, 0.6146, 0.3066], ["Nd", 0.3372, 0.7768, 0.2594], ["Be", 0.7162, 0.5691, 0.0574], ["Nd", 0.0807, 0.6777, 0.8997], ["O", 0.2597, 0.428, 0.7564], ["Nd", 0.6033, 0.3673, 0.902], ["Nd", 0.975, 0.4609, 0.6103], ["Be", 0.1628, 0.3722, 0.0423], ["O", 0.4973, 0.2103, 0.8439], ["O", 0.2962, 0.0839, 0.8538], ["O", 0.6855, 0.8009, 0.7], ["O", 0.8052, 0.3992, 0.7677], ["O", 0.7198, 0.0922, 0.2419], ["O", 0.695, 0.4954, 0.1796], ["O", 0.1824, 0.5022, 0.996], ["Nd", 0.9201, 0.3563, 0.9323], ["O", 0.8972, 0.7549, 0.8336], ["Be", 0.7279, 0.0645, 0.7672], ["Be", 0.8194, 0.2726, 0.6922], ["Be", 0.5716, 0.1632, 0.7375], ["Be", 0.9676, 0.0502, 0.4361], ["O", 0.1524, 0.5556, 0.2271], ["O", 0.3864, 0.6368, 0.4155], ["O", 0.202, 0.583, 0.5815], ["Be", 0.599, 0.8806, 0.7627], ["Nd", 0.3109, 0.4525, 0.3392], ["O", 0.7516, 0.9656, 0.4514], ["Be", 0.4075, 0.4638, 0.0523], ["O", 0.3154, 0.7657, 0.5961], ["O", 0.8878, 0.1486, 0.3922], ["Be", 0.2253, 0.8581, 0.0475], ["O", 0.2629, 0.3688, 0.5321], ["O", 0.6256, 0.7812, 0.4512], ["O", 0.1374, 0.8918, 0.94], ["Be", 0.7497, 0.0962, 0.3887], ["Nd", 0.1639, 0.9121, 0.5236], ["O", 0.3696, 0.5506, 0.1478], ["Be", 0.3853, 0.2622, 0.1039], ["O", 0.2809, 0.656, 0.802], ["O", 0.3454, 0.9428, 0.3986], ["Nd", 0.7581, 0.6087, 0.7974], ["O", 0.4105, 0.4966, 0.9214], ["O", 0.9557, 0.9649, 0.1562], ["Nd", 0.1458, 0.0987, 0.9836], ["O", 0.5303, 0.754, 0.1646], ["Be", 0.8225, 0.6448, 0.4738], ["Nd", 0.8924, 0.1791, 0.1745], ["Nd", 0.0151, 0.7515, 0.2694], ["O", 0.946, 0.1277, 0.9535], ["Be", 0.8102, 0.4824, 0.2765], ["O", 0.4791, 0.3528, 0.0798], ["Be", 0.5676, 0.1262, 0.521], ["Be", 0.3166, 0.5279, 0.8331], ["O", 0.857, 0.6262, 0.6037], ["O", 0.8483, 0.5369, 0.9916], ["O", 0.182, 0.7472, 0.3994], ["Nd", 0.4976, 0.039, 0.9736], ["O", 0.6652, 0.9335, 0.064], ["O", 0.8215, 0.3444, 0.3074], ["O", 0.361, 0.895, 0.0053], ["O", 0.1133, 0.7855, 0.6944], ["Be", 0.6307, 0.914, 0.4791]]}, "structure_after_r2scan": {"lattice_angstrom": [[11.592, 0.175, 0.008], [0.175, 11.257, 0.16], [0.008, 0.16, 11.062]], "sites_fractional": [["O", 0.8352, 0.0047, 0.7986], ["Nd", 0.2861, 0.0961, 0.275], ["O", 0.4294, 0.1287, 0.1384], ["O", 0.1235, 0.3016, 0.9163], ["Be", 0.2477, 0.4642, 0.6274], ["O", 0.0967, 0.1428, 0.1895], ["Be", 0.2252, 0.6897, 0.6757], ["O", 0.7547, 0.7122, 0.0805], ["Be", 0.6609, 0.8012, 0.1357], ["O", 0.7151, 0.8596, 0.2518], ["O", 0.5228, 0.4176, 0.3657], ["O", 0.826, 0.3178, 0.5533], ["Be", 0.2814, 0.6819, 0.4881], ["O", 0.7029, 0.2054, 0.7354], ["Be", 0.0356, 0.4811, 0.2095], ["O", 0.6478, 0.1816, 0.4324], ["Be", 0.9091, 0.111, 0.829], ["Be", 0.0189, 0.1433, 0.6289], ["Be", 0.7846, 0.8537, 0.3673], ["Be", 0.4061, 0.973, 0.517], ["Nd", 0.2903, 0.887, 0.7932], ["Nd", 0.3156, 0.2113, 0.6953], ["Nd", 0.4593, 0.6882, 0.9734], ["Be", 0.1414, 0.2751, 0.2094], ["O", 0.9219, 0.5584, 0.2229], ["Be", 0.072, 0.9992, 0.2214], ["Nd", 0.863, 0.8861, 0.9966], ["O", 0.9879, 0.0177, 0.5786], ["Be", 0.6915, 0.979, 0.1857], ["O", 0.2074, 0.2731, 0.3386], ["O", 0.2152, 0.7224, 0.0995], ["Be", 0.1449, 0.2885, 0.4747], ["O", 0.0504, 0.3638, 0.1367], ["O", 0.3236, 0.0147, 0.6172], ["Nd", 0.5138, 0.6962, 0.6215], ["O", 0.0201, 0.3492, 0.4449], ["Be", 0.2279, 0.5813, 0.1162], ["Be", 0.8921, 0.2898, 0.4224], ["O", 0.5872, 0.515, 0.6809], ["O", 0.0351, 0.4899, 0.796], ["O", 0.9409, 0.2049, 0.7302], ["O", 0.488, 0.8218, 0.8045], ["Nd", 0.8806, 0.8485, 0.6431], ["Be", 0.8826, 0.6313, 0.0928], ["O", 0.8803, 0.763, 0.4085], ["O", 0.2585, 0.2878, 0.1101], ["O", 0.7629, 0.5467, 0.4073], ["O", 0.0662, 0.9832, 0.3627], ["O", 0.5057, 0.204, 0.6115], ["O", 0.6278, 0.5747, 0.9479], ["O", 0.5366, 0.9867, 0.5205], ["Be", 0.1414, 0.4117, 0.8326], ["Nd", 0.6351, 0.3001, 0.2238], ["O", 0.7447, 0.2887, 0.0338], ["O", 0.1347, 0.1874, 0.5842], ["O", 0.9777, 0.7241, 0.068], ["O", 0.6025, 0.0204, 0.7778], ["Nd", 0.6347, 0.3694, 0.5385], ["O", 0.1984, 0.9428, 0.1674], ["Nd", 0.5896, 0.6158, 0.3169], ["Nd", 0.3442, 0.7872, 0.2519], ["Be", 0.7184, 0.574, 0.0554], ["Nd", 0.0793, 0.6827, 0.8947], ["O", 0.2578, 0.4255, 0.7633], ["Nd", 0.6015, 0.3731, 0.8932], ["Nd", 0.9614, 0.4588, 0.6045], ["Be", 0.165, 0.3714, 0.0339], ["O", 0.4909, 0.2139, 0.8464], ["O", 0.2951, 0.0806, 0.8603], ["O", 0.6847, 0.7997, 0.7038], ["O", 0.8058, 0.4043, 0.7655], ["O", 0.7215, 0.0963, 0.2373], ["O", 0.6959, 0.503, 0.1812], ["O", 0.1958, 0.5052, 0.9884], ["Nd", 0.9193, 0.3573, 0.9315], ["O", 0.8997, 0.7601, 0.8314], ["Be", 0.7231, 0.0714, 0.7695], ["Be", 0.817, 0.2758, 0.6927], ["Be", 0.5647, 0.1653, 0.7386], ["Be", 0.9735, 0.0487, 0.4394], ["O", 0.1513, 0.5426, 0.2351], ["O", 0.3958, 0.6383, 0.414], ["O", 0.2151, 0.587, 0.5792], ["Be", 0.5977, 0.8847, 0.7602], ["Nd", 0.3158, 0.4543, 0.3488], ["O", 0.7537, 0.9571, 0.4563], ["Be", 0.4096, 0.46, 0.0588], ["O", 0.3225, 0.7685, 0.5996], ["O", 0.8865, 0.1431, 0.3933], ["Be", 0.2198, 0.856, 0.0478], ["O", 0.2599, 0.3666, 0.5362], ["O", 0.6186, 0.7659, 0.4619], ["O", 0.1353, 0.8917, 0.9352], ["Be", 0.7509, 0.0938, 0.3888], ["Nd", 0.1717, 0.9129, 0.5243], ["O", 0.3675, 0.5526, 0.1502], ["Be", 0.3884, 0.2548, 0.0984], ["O", 0.2783, 0.6596, 0.8147], ["O", 0.3489, 0.9441, 0.3948], ["Nd", 0.7674, 0.6133, 0.7989], ["O", 0.4159, 0.4934, 0.9236], ["O", 0.9592, 0.9607, 0.1597], ["Nd", 0.1403, 0.0954, 0.9859], ["O", 0.5331, 0.7488, 0.1605], ["Be", 0.8215, 0.6505, 0.468], ["Nd", 0.8928, 0.1778, 0.1737], ["Nd", 0.0345, 0.7413, 0.2634], ["O", 0.9422, 0.1287, 0.9601], ["Be", 0.8096, 0.4856, 0.2776], ["O", 0.482, 0.3469, 0.0875], ["Be", 0.565, 0.121, 0.5183], ["Be", 0.2963, 0.522, 0.8647], ["O", 0.8603, 0.6356, 0.6023], ["O", 0.8507, 0.5393, 0.9907], ["O", 0.1945, 0.7508, 0.3942], ["Nd", 0.4857, 0.0306, 0.9661], ["O", 0.6587, 0.9397, 0.055], ["O", 0.8237, 0.3429, 0.3009], ["O", 0.3565, 0.8763, 0.0088], ["O", 0.1177, 0.7875, 0.6915], ["Be", 0.6328, 0.9004, 0.4796]]}, "run_times": ["r²SCAN and HSE06 on the channel's crystal in our DFT code (8 atoms): 28 s on 16 vCPUs (AMD EPYC).", "melt, quench and vibrations of the glass with PET-MAD, 6 runs (121 atoms): 1,303 to 3,117 s each on 4 vCPUs (AMD EPYC, Intel Xeon).", "r²SCAN relaxation of the glass in our DFT code, 6 runs (121 atoms): 171 to 820 s each on 16 vCPUs (AMD EPYC, Intel Xeon).", "levels of the glass in our DFT code, once with HSE06 and twice with dielectric-dependent PBE0, 6 runs (121 atoms): 179 to 429 s each on 16 vCPUs (AMD EPYC, Intel Xeon).", "melt and quench of the insulator on the channel with PET-MAD, 10 runs (265 atoms): 615 to 1,478 s each on 16 vCPUs (AMD EPYC, Intel Xeon).", "r²SCAN relaxation of the stack in our DFT code, 10 runs (265 atoms): 274 to 364 s each on 16 vCPUs (AMD EPYC, Intel Xeon)."]}